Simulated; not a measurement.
{"formula": "Pt2B", "space_group": "P6_3/mmc", "property": "relaxed structure and ground state", "method": {"name": "r²SCANh", "program": "dft", "in_general": "The crystal is relaxed with density functional theory in a plane-wave PAW code, using r²SCANh, a hybrid of r²SCAN with a tenth of exact exchange, with spin. DFT starts from a learned potential's guess (PET-MAD or PET-OMat) where that lies near the starting structure, and from the starting structure too where the guess goes far. A few collinear magnetic orders are tried wherever a moment survives, and the relaxation keeps the starting symmetry unless such an order lowers it. All this is at 0 K, for perfectly ordered crystals, without zero-point energy, spin–orbit coupling, a Hubbard U or long-range dispersion forces. Here r²SCAN relaxes each crystal first and searches its magnetic orders. r²SCANh then relaxes it again on a coarser k-mesh, and its energy is corrected to the usual mesh by the change that r²SCAN shows between the two. That leaves an error of about 2 meV per atom in an insulator, and up to 20 in a metal. Where both functionals give a crystal no moments and a gap of over 0.15 eV, and r²SCAN shows that the coarser mesh displaces its structure, that is corrected in the same way."}, "notes": ["r²SCANh began from r²SCAN's result, and ran on a coarser k-mesh. Its energy is corrected to the usual mesh by the change that r²SCAN shows between the two, which in a metal leaves it uncertain by 5 to 20 meV per atom."], "values": {"volume_Å3_per_atom": 12.68, "density_g_per_cm3": 17.5, "formation_energy_eV_per_atom": -0.23, "band_gap_eV": 0.0, "magnetic_order": "ferromagnetic", "net_spin_moment_μB_per_formula_unit": 0.17, "largest_atomic_spin_moment_μB": 0.05}, "structure": {"cell": {"a": 2.918, "c": 10.319}, "sites": [["Pt", "4f", "1/3", "2/3", 0.6162], ["B", "2c", "1/3", "2/3", 0.25]], "relaxed_in": "r²SCANh", "starting_structure": "a calculated one from the Materials Project", "before_relaxation": {"space_group": "P6_3/mmc", "cell": {"a": 2.928, "c": 10.357}, "sites": [["Pt", "4f", "1/3", "2/3", 0.6162], ["B", "2c", "1/3", "2/3", 0.25]]}}, "notes_on_the_results": {"notes": ["Relaxed Pt₂B: space group P6_3/mmc, 6 atoms in the primitive cell, 12.68 Å³ per atom, 17.50 g/cm³", "Neighbours: Pt has 3 B at 2.18 Å and 10 Pt (1 at 2.76, 6 at 2.92 and 3 at 2.93 Å). B has 6 Pt at 2.18 Å [BPt₆ trigonal prism].", "Formation energy: −0.230 eV per atom, from fcc Pt (space group Fm-3m, ferromagnetic in the lowest state that our search found in r²SCANh, unlike the real metal) and α-rhombohedral B (space group R-3m).", "Magnetism: ferromagnetic, with a net moment of 0.17 μB per formula unit (μ₀M = 0.051 T). The moments within atomic spheres, whose radii are about 0.4 of each atom's shortest bond and so grow with it, are Pt 0.05 μB. r²SCAN gives smaller moments or none. These came from a start with parallel high spins in r²SCANh, which ended 1 meV per atom below its run from r²SCAN's state, before any atom moved. Opposed spins of that size weren't tried, so they may lie lower.", "r²SCAN had relaxed the crystal to 12.79 Å³ per atom.", "Band gap (r²SCANh): none, so it is a metal."], "on_the_method": {"caveats": ["This is the hexagonal structure that was first published. A later study finds Pt₂B to be monoclinic."]}}, "run_times": {"this_calculation": ["r²SCAN single point, 11 runs (6 atoms): from 3 s (243 k-points) to 11 s (1,445 k-points, spin-polarised) on 4 vCPUs, summing to 78 s.", "r²SCAN relaxation, 2 runs (6 atoms): 13 s (676 k-points, 6 steps) and 16 s (1,445 k-points, 4 steps) on 4 vCPUs (Intel Xeon Platinum 8488C).", "r²SCANh single point, 3 runs (6 atoms, 243 k-points): from 40 s to 64 s (both of those: spin-polarised) on 16 vCPUs (AMD EPYC), summing to 2.6 min.", "r²SCANh relaxation, 2 runs (6 atoms, 243 k-points, 5 steps): 93 s and 1.8 min (spin-polarised) on 16 vCPUs.", "Together these used 1.7 vCPU-hours."]}}